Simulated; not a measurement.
{"series": "GaSe-type Ga₂SeTe (Te–Ga–Ga–Se from the bottom) on one layer, parallel, on a common lattice", "what_changes": "the lower layer", "about": "These values are gathered from the members' own records, and the series may have further members that aren't given here. A pair of members is compared in the methods that have both. The methods disagree on it if two put it in opposite orders, each by more than any stated margin, and it's otherwise too close to tell if one is within that margin. Signs are counted likewise. A percentage is null where the mean size is within the margin. Agreement between methods doesn't show that they're right.", "quantities": [{"quantity": "the size of the change in the potential's step between the two hollow stackings, in mV", "methods_and_checks": ["Plane-wave PAW DFT in VASP, for free-standing layers with static nuclei, each in its method's own structure. Any values in HSE06 or the RPA are instead single points on the r²SCAN+rVV10 structures. Each layer's type of structure is assumed, and it may never have been made in that form. r²SCAN+rVV10's steps are 10% off measured ones in bilayers and 20% in thicker stacks, for BN and dichalcogenides. It puts MoS₂'s above those of WS₂, MoSe₂ and WSe₂, where the one study of all four puts it lowest. Barriers, binding energies and gaps weren't checked against measurements, and the one wall's width that was is 51% too large. "], "members": [{"member": "GaSe-type Ga₂SeTe (Se–Ga–Ga–Te from the bottom)", "r²SCAN+rVV10": 56.5, "LDA": 84.0, "HSE06-D3(BJ)": 57.0}, {"member": "SnSe₂", "note": "In r²SCAN+rVV10, rev-vdW-DF2, rev-vdW-DF2 with spin–orbit coupling, optB86b-vdW and LDA a gap is under 0.15 eV, or closed. So small a gap is rough, since the k-mesh and the smearing can move it by a few hundredths of an eV or more. In LDA at least one stacking is a semimetal, so the barriers, and any energies from the usual k-points, are rough. Its own record lists a doubt.", "HSE06-D3(BJ)": 1.9}, {"member": "ZrSe₂", "note": "In r²SCAN+rVV10, rev-vdW-DF2, rev-vdW-DF2 with spin–orbit coupling, optB86b-vdW and LDA a gap is under 0.15 eV, or closed. So small a gap is rough, since the k-mesh and the smearing can move it by a few hundredths of an eV or more. Its own record lists a doubt.", "r²SCAN+rVV10": 75.5, "HSE06-D3(BJ)": 59.2}]}, {"quantity": "the barrier to sliding out of the lower hollow, in meV per cell"}, {"quantity": "the binding energy, in meV/Å²"}, {"quantity": "the spacing in the lower hollow, in Å", "methods_and_checks": ["Plane-wave PAW DFT in VASP, for free-standing layers with static nuclei, each in its method's own structure. Any values in HSE06 or the RPA are instead single points on the r²SCAN+rVV10 structures. Each layer's type of structure is assumed, and it may never have been made in that form. r²SCAN+rVV10's steps are 10% off measured ones in bilayers and 20% in thicker stacks, for BN and dichalcogenides. It puts MoS₂'s above those of WS₂, MoSe₂ and WSe₂, where the one study of all four puts it lowest. Barriers, binding energies and gaps weren't checked against measurements, and the one wall's width that was is 51% too large. "], "members": [{"member": "GaSe-type Ga₂SeTe (Se–Ga–Ga–Te from the bottom)", "r²SCAN+rVV10": 3.6, "LDA": 3.339}, {"member": "SnSe₂", "note": "In r²SCAN+rVV10, rev-vdW-DF2, rev-vdW-DF2 with spin–orbit coupling, optB86b-vdW and LDA a gap is under 0.15 eV, or closed. So small a gap is rough, since the k-mesh and the smearing can move it by a few hundredths of an eV or more. In LDA at least one stacking is a semimetal, so the barriers, and any energies from the usual k-points, are rough. Its own record lists a doubt.", "r²SCAN+rVV10": 3.318, "LDA": 2.987}, {"member": "ZrSe₂", "note": "In r²SCAN+rVV10, rev-vdW-DF2, rev-vdW-DF2 with spin–orbit coupling, optB86b-vdW and LDA a gap is under 0.15 eV, or closed. So small a gap is rough, since the k-mesh and the smearing can move it by a few hundredths of an eV or more. Its own record lists a doubt.", "r²SCAN+rVV10": 3.303, "LDA": 3.008}], "agreement": {"margin": 0.005, "all methods": {"on_each_member's_sign": {"agree": 3, "disagree": 0}, "on_each_pair's_order": {"agree": 2, "disagree": 1}}, "LDA against r²SCAN+rVV10": {"on_each_member's_sign": {"agree": 3, "disagree": 0}, "on_each_pair's_order": {"agree": 2, "disagree": 1}, "mean_difference": -0.296, "mean_absolute_difference_as_percent_of_the_mean_size": 8.7, "mean_absolute_difference_in_changes_between_members_as_percent_of_their_mean_size": 23.6}}}, {"quantity": "the gap in the hollow that is lower in r²SCAN+rVV10, in eV", "methods_and_checks": ["Plane-wave PAW DFT in VASP, for free-standing layers with static nuclei, each in its method's own structure. Any values in HSE06 or the RPA are instead single points on the r²SCAN+rVV10 structures. Each layer's type of structure is assumed, and it may never have been made in that form. r²SCAN+rVV10's steps are 10% off measured ones in bilayers and 20% in thicker stacks, for BN and dichalcogenides. It puts MoS₂'s above those of WS₂, MoSe₂ and WSe₂, where the one study of all four puts it lowest. Barriers, binding energies and gaps weren't checked against measurements, and the one wall's width that was is 51% too large. "], "members": [{"member": "GaSe-type Ga₂SeTe (Se–Ga–Ga–Te from the bottom)", "r²SCAN+rVV10": 1.519, "LDA": 1.023, "HSE06": 1.878}, {"member": "SnSe₂", "note": "In r²SCAN+rVV10, rev-vdW-DF2, rev-vdW-DF2 with spin–orbit coupling, optB86b-vdW and LDA a gap is under 0.15 eV, or closed. So small a gap is rough, since the k-mesh and the smearing can move it by a few hundredths of an eV or more. In LDA at least one stacking is a semimetal, so the barriers, and any energies from the usual k-points, are rough. Its own record lists a doubt.", "r²SCAN+rVV10": 0.038, "LDA": -0.059, "HSE06": 0.372}, {"member": "ZrSe₂", "note": "In r²SCAN+rVV10, rev-vdW-DF2, rev-vdW-DF2 with spin–orbit coupling, optB86b-vdW and LDA a gap is under 0.15 eV, or closed. So small a gap is rough, since the k-mesh and the smearing can move it by a few hundredths of an eV or more. Its own record lists a doubt.", "r²SCAN+rVV10": 0.131, "LDA": -0.111, "HSE06": 0.466}], "agreement": {"margin": 0.02, "all methods": {"on_each_member's_sign": {"agree": 1, "disagree": 2}, "on_each_pair's_order": {"agree": 2, "disagree": 1}}, "LDA against r²SCAN+rVV10": {"on_each_member's_sign": {"agree": 1, "disagree": 2}, "on_each_pair's_order": {"agree": 2, "disagree": 1}, "mean_difference": -0.278, "mean_absolute_difference_as_percent_of_the_mean_size": 49.5, "mean_absolute_difference_in_changes_between_members_as_percent_of_their_mean_size": 26.9}, "HSE06 against r²SCAN+rVV10": {"on_each_member's_sign": {"agree": 3, "disagree": 0}, "on_each_pair's_order": {"agree": 3, "disagree": 0}, "mean_difference": 0.343, "mean_absolute_difference_as_percent_of_the_mean_size": 60.9, "mean_absolute_difference_in_changes_between_members_as_percent_of_their_mean_size": 1.7}}}]}